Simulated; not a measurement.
{"formula": "Ba2Ca2P2O", "space_group": "I4/mmm", "property": "electronic permittivity and Born charges", "method": {"name": "HSE06 perturbation theory, with the ions held, on the structure from r²SCAN+rVV10", "program": "dft", "known_error": "In our tests of HSE06 on 19 crystals without moments, the electronic permittivity was typically 2% from the measured one, and at worst 35% too low."}, "notes": ["The indices and the reflectance, at normal incidence, hold well below the gap and above the vibrations, and the polarisability is by Clausius and Mossotti's relation. A single permittivity is a mean over directions, and the single index and the reflectance follow from the mean electronic permittivity. The principal indices are listed lowest first, and the birefringence is their spread.", "Tensors have x along a and y in the plane of a and b, and a Born tensor is that of the atom at its site's listed position, with a row for each direction of the field.", "The structure's stability wasn't tested in HSE06."], "caution": "Some of these results are doubtful; see the notes after them.", "structure": {"cell": {"a": 4.629, "c": 16.609}, "sites": [["Ba", "4e", 0, 0, 0.1706], ["Ca", "4c", 0, 0.5, 0], ["P", "4e", 0, 0, 0.3759], ["O", "2a", 0, 0, 0]], "relaxed_in": "r²SCAN+rVV10", "starting_structure": "a calculated one, made by putting other elements into a structure from the Materials Project or the Crystallography Open Database and relaxing it with the learned potential PET-OMat"}, "values": {"electronic_permittivity": 6.64, "refractive_index": 2.58, "principal_refractive_indices": [2.445, 2.64, 2.64], "birefringence": 0.195, "reflectance_below_the_gap": 0.194, "electronic_polarisability_Å3_per_formula_unit": 27.7, "electronic_permittivity_tensor": [[6.97, 0, 0], [0, 6.97, 0], [0, 0, 5.98]], "born_charges_e": [{"site": "Ba", "mean": 2.6, "tensor": [[2.71, 0, 0], [0, 2.71, 0], [0, 0, 2.37]]}, {"site": "Ca", "mean": 2.27, "tensor": [[2.67, 0, 0], [0, 2.03, 0], [0, 0, 2.11]]}, {"site": "P", "mean": -3.36, "tensor": [[-3.51, 0, 0], [0, -3.51, 0], [0, 0, -3.06]]}, {"site": "O", "mean": -3.01, "tensor": [[-3.09, 0, 0], [0, -3.09, 0], [0, 0, -2.85]]}]}, "ground_state": {"method": "r²SCAN+rVV10", "program": "dft", "energy_above_hull_meV_per_atom": 0, "magnetic_order": "none"}, "notes_on_the_results": {"notes": ["Where the gap without exact exchange is narrow or closed, as it is here, HSE06's electronic permittivity can be far off.", "The remaining notes are on the crystal's structure and ground state.", "At its size, the gap in r²SCAN+rVV10 is typically 20 to 40% too narrow, by our tests, and can be under half the real one."]}, "run_times": {"this_property": ["HSE06 single point (7 atoms, 75 k-points): 10 s on 16 vCPUs (AMD EPYC).", "HSE06 DFPT permittivity and Born charges with their ground state (7 atoms, 75 k-points, 144-point k-mesh for the field's response in a reduced basis, 8,960-point k-mesh for the sum of the electric susceptibility, 3×3×3 k-mesh for the exact exchange in that response): 14 min on 32 vCPUs (AMD EPYC).", "Together these used 7.4 vCPU-hours."]}}